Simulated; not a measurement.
{"formula": "SiC", "crystal": "3C-SiC", "space_group": "F-43m", "property": "how much a point defect lowers the lattice thermal conductivity", "of": {"defect": "Er on Si's site", "site": "4a (0, 0, 0)", "charge": 0, "unpaired_electrons": 1, "guest's_distance_from_that_site_in_r²SCAN_Å": 0.15, "masses_amu": {"Er": 167.3, "Si": 28.1}, "1e20_per_cm3_as_percent_of_the_atoms": 0.1}, "series": ["Defects on Si's site in 3C-SiC, at a charge of 0, as scatterers of heat", "Er on Si's site in 3C-SiC, at each charge, as a scatterer of heat", "Er on Si's site in different crystals, at a charge of 0, as a scatterer of heat"], "method": {"programs": "VASP 6.6.1 for the forces, phono3py 4.13 for three-phonon scattering and the Boltzmann equation, FourPhonon 1.3 for four-phonon scattering, and our own scripts for the sum over the three lowest branches, isotope scattering (by Tamura's formula), relaxations, force constants and T-matrix", "steps": ["The defect's spin and starting structure were taken from a separate search of ours in VASP, among several structures. By that search's energies in r²SCAN, set against HSE06's band edges, this is its stable charge for Fermi levels from 0.5 to 1.09 eV above the valence-band top, in a gap of 2.23 eV.", "It was relaxed in r²SCAN in supercells of 64 and 216 sites, and from r²SCAN's structure in HSE06 and in PBEsol in 64, each at that method's own lattice constants, with its spin held. Since one k-point can distort a defect in the small supercell, r²SCAN relaxed it there with 4 symmetric ones, and the force that one alone then leaves was taken out of the other two methods' relaxations. Its distances and stretching constants are given for the large supercell in r²SCAN, and for the small one in the other two. ", "In each of those, force constants were calculated for the guest and its first neighbours, and for any far-moved or spin-bearing atoms and their neighbours, by moves of ±0.02 Å, with symmetry used for equivalent atoms. In r²SCAN's small supercell that was done for the nearest 17 atoms, out to about the second neighbours, and every method takes the outer ones' part from there. HSE06 and PBEsol take the change from the small supercell to the large one from r²SCAN. Further out, to about 8 Å, the change in the force constants comes from the defect's strain and the pure crystal's third-order constants.", "Each phonon's rate of scattering is the T-matrix's, which holds to all orders for one defect in an endless crystal (after Mingo and others, 2010). It's averaged over the defect's orientations, multiplied by the concentration, and added to the phonon's other rates. A rate that is given for a frequency is a weighted mean over the phonons within about 12% of it, each scaled to it as the fourth power (or within about 20% and as the square, for the pure crystal's). So near a sharp resonance it can be far from the rate at that very frequency. Mass and bonds interfere, so their separate parts don't add up to the whole. A resonance here is a frequency at which one scattering channel's phase shift rises through an odd multiple of π/2, where that channel scatters as strongly as it can. It may be sharp or very broad, and is counted only if the shift goes on by at least 0.1π before it falls back. The shifts are found with the crystal's spectrum smoothed over about 0.2% of its highest frequency, so a resonance that needs a sharper feature of that spectrum, such as a flat band's edge, isn't counted. In 200 tests on coarser grids of frequencies and wavevectors, 96% gave the same result within 3%. In the others the lowest resonance moved by up to 60%, or was found on only one grid.", "The pure crystal was relaxed in each method, at 0 K and with no thermal expansion. HSE06's was relaxed in r²SCAN with the hybrid's change in the forces and stress added, as found in a supercell of 64 atoms.", "Its harmonic force constants come from moving each atom by ±0.02 Å, in r²SCAN in a supercell of 216 atoms. HSE06's and PBEsol's are those, plus the method's own difference from r²SCAN in 64 atoms. Each supercell has one k-point, away from Γ, and a cutoff of 420 eV. The dipoles' long-range part has VASP's Born charges in PBEsol, and the electronic permittivity in r²SCAN from our DFT code. It's multiplied by 1.02 in HSE06 and 0.92 in PBEsol, as fitted to their distant force constants.", "Its third- and fourth-order constants were fitted to the forces in small, randomly shaken supercells, in r²SCAN and in PBEsol. HSE06 has no fit of its own. It takes r²SCAN's, with the third order multiplied by 1.02, the ratio of the two methods' cubic forces in one shaken supercell.", "The conductivity is the lattice's alone, with three-phonon, four-phonon and natural isotope scattering, and is a mean over directions unless one is named. Relaxation times were summed over a mesh of 29,791 wavevectors, except in the three lowest branches, which our own script summed over 6,000 distinct ones that crowd towards Γ. There the three- and four-phonon rates are interpolated, with the three-phonon ones near Γ calculated on meshes two and four times as fine. For longer waves than were calculated, both are taken to fall as the square of the frequency. What the full solution of the Boltzmann equation adds to the relaxation times' result was taken from a mesh of 9,261 wavevectors, and the tunnelling between branches was added."], "known_error": "This method missed our pass mark against measurements at 300 K. For 11 impurities that give few free carriers, r²SCAN's added thermal resistivity is typically off by a factor of 1.6, either way, where the mark was 1.5. The worst three are off by 2.5 to 3, and the conductivity itself typically by 22%. Of 21 pairs of their samples that differ clearly, 15 are in the right order. A twelfth impurity gave no result. The change in the force constants is cut off beyond the nearest atoms, in every method alike. Against r²SCAN's own forces for a frozen sound wave, on ten dopants, that put the bonds' part of the scattering off by about 10% in the middle of the acoustic band, and by a typical factor of 1.5 (2.7 at worst) at the lowest frequencies tested, either way. Against published calculations of 12 defects, r²SCAN's added resistivity is within 40% for nine. For three shallow dopants it's about two to four times smaller than theirs, which we haven't explained."}, "results": {"r²SCAN": {"mean_conductivity_at_300_K_W_per_m_K": {"pure": 477, "1e17 per cm³": 472, "1e18 per cm³": 444, "1e19 per cm³": 334, "1e20 per cm³": 140, "1e21 per cm³": 31.9}, "defects_per_cm3_that_lower_it_by": {"a tenth": 1.6e+18, "half": 3.1e+19}, "with_1e20_defects_per_cm3": {"fall_at_300_K_percent": 71, "added_thermal_resistivity_at_300_K_m_K_per_kW": 5.0, "conductivity_at_300_K_with_part_of_the_scattering_W_per_m_K": {"the change of mass alone": 163, "the change of the bonds alone": 198}, "other_conductivities_W_per_m_K": {"at 200 K": {"pure": 921, "with_defects": 166}, "at 400 K": {"pure": 317, "with_defects": 121}, "at 600 K": {"pure": 190, "with_defects": 94.0}, "with boundaries that limit free paths to 20 nm, at 300 K": {"pure": 37.9, "with_defects": 29.9}, "with boundaries that limit free paths to 100 nm, at 300 K": {"pure": 115, "with_defects": 64.2}, "with boundaries that limit free paths to 1000 nm, at 300 K": {"pure": 282, "with_defects": 95.5}}, "below_which_half_of_the_heat_is_carried_by_relaxation_times_at_300_K": {"frequency_THz": {"pure": 5.7}, "free_path_nm": {"pure": 470}}, "mean_scattering_rates_of_phonons_at_300_K_per_ns": {"2 THz": {"by_the_defects": 11, "by_their_mass_alone": 2.4, "by_their_bonds_alone": 0.7, "in_the_pure_crystal": 1.9}, "3 THz": {"by_the_defects": 440, "by_their_mass_alone": 26, "by_their_bonds_alone": 4.9, "in_the_pure_crystal": 9.2}, "4 THz": {"by_the_defects": 230, "by_their_mass_alone": 370, "by_their_bonds_alone": 32, "in_the_pure_crystal": 8.1}, "6 THz": {"by_the_defects": 65, "by_their_mass_alone": 160, "by_their_bonds_alone": 230, "in_the_pure_crystal": 25}, "8 THz": {"by_the_defects": 97, "by_their_mass_alone": 68, "by_their_bonds_alone": 130, "in_the_pure_crystal": 28}, "12 THz": {"by_the_defects": 83, "by_their_mass_alone": 62, "by_their_bonds_alone": 55, "in_the_pure_crystal": 100}}}, "lowest_resonance": {"frequency_THz": 2.7}, "the_guest's_neighbours": [{"to": "3 C", "distance_Å": 2.19, "stretching_constant_eV_per_Å2": 12.3}, {"to": "1 C", "distance_Å": 2.21, "stretching_constant_eV_per_Å2": 10.2}], "Si's_neighbours_in_the_pure_crystal": [{"to": "4 C", "distance_Å": 1.89, "stretching_constant_eV_per_Å2": 10.0}], "principal_stiffnesses_against_moving_that_atom_alone_eV_per_Å2": {"Er": [19.3, 19.3, 23.7], "Si in the pure crystal": [26.3, 26.3, 26.3]}}, "HSE06": {"mean_conductivity_at_300_K_W_per_m_K": {"pure": 517, "1e17 per cm³": 512, "1e18 per cm³": 479, "1e19 per cm³": 355, "1e20 per cm³": 144, "1e21 per cm³": 32.7}, "defects_per_cm3_that_lower_it_by": {"a tenth": 1.5e+18, "half": 2.9e+19}, "with_1e20_defects_per_cm3": {"fall_at_300_K_percent": 72, "added_thermal_resistivity_at_300_K_m_K_per_kW": 5.0, "conductivity_at_300_K_with_part_of_the_scattering_W_per_m_K": {"the change of mass alone": 169, "the change of the bonds alone": 206}, "other_conductivities_W_per_m_K": {"at 200 K": {"pure": 986, "with_defects": 169}, "at 400 K": {"pure": 344, "with_defects": 125}, "at 600 K": {"pure": 207, "with_defects": 98.4}, "with boundaries that limit free paths to 20 nm, at 300 K": {"pure": 39.1, "with_defects": 30.6}, "with boundaries that limit free paths to 100 nm, at 300 K": {"pure": 121, "with_defects": 66.0}, "with boundaries that limit free paths to 1000 nm, at 300 K": {"pure": 305, "with_defects": 98.4}}, "below_which_half_of_the_heat_is_carried_by_relaxation_times_at_300_K": {"frequency_THz": {"pure": 5.8}, "free_path_nm": {"pure": 510}}, "mean_scattering_rates_of_phonons_at_300_K_per_ns": {"2 THz": {"by_the_defects": 10, "by_their_mass_alone": 2.4, "by_their_bonds_alone": 0.73, "in_the_pure_crystal": 1.9}, "3 THz": {"by_the_defects": 530, "by_their_mass_alone": 26, "by_their_bonds_alone": 5.0, "in_the_pure_crystal": 8.5}, "4 THz": {"by_the_defects": 240, "by_their_mass_alone": 370, "by_their_bonds_alone": 31, "in_the_pure_crystal": 7.4}, "6 THz": {"by_the_defects": 68, "by_their_mass_alone": 160, "by_their_bonds_alone": 250, "in_the_pure_crystal": 22}, "8 THz": {"by_the_defects": 100, "by_their_mass_alone": 69, "by_their_bonds_alone": 140, "in_the_pure_crystal": 28}, "12 THz": {"by_the_defects": 86, "by_their_mass_alone": 63, "by_their_bonds_alone": 55, "in_the_pure_crystal": 91}}}, "lowest_resonance": {"frequency_THz": 2.8}, "the_guest's_neighbours": [{"to": "3 C", "distance_Å": 2.18, "stretching_constant_eV_per_Å2": 12.9}, {"to": "1 C", "distance_Å": 2.2, "stretching_constant_eV_per_Å2": 10.8}], "Si's_neighbours_in_the_pure_crystal": [{"to": "4 C", "distance_Å": 1.88, "stretching_constant_eV_per_Å2": 10.5}], "principal_stiffnesses_against_moving_that_atom_alone_eV_per_Å2": {"Er": [19.5, 19.5, 23.9], "Si in the pure crystal": [27.0, 27.0, 27.0]}}, "PBEsol": {"no_result": "Relaxed in PBEsol with one k-point, it left r²SCAN's structure, so it was relaxed again with 4 symmetric ones. Its force constants, which have one k-point, then leave a distortion unstable, along which it gains under 1 meV with the symmetric ones. So that is probably the single k-point's doing, and no harmonic scattering rates can be given."}}, "agreement": "At 300 K, 1e20 of these defects per cm³ lower the mean conductivity by 71% in r²SCAN and 72% in HSE06. So the methods agree closely on the added resistivity, whose largest value is 1.01 times the smallest. Beside that of the Si that it replaces, the guest's mean stiffness is 21% lower in r²SCAN and 22% lower in HSE06. In r²SCAN and HSE06 the changes of mass and of the bonds scatter about equally. The lowest resonance is at 2.7 THz in r²SCAN and 2.8 THz in HSE06.", "structure": {"host": {"cell_in_Å": {"r²SCAN": {"a": 4.354}, "HSE06": {"a": 4.344}, "PBEsol": {"a": 4.358}}, "sites_in_r²SCAN": [["Si", "4a", 0.0, 0.0, 0.0], ["C", "4c", 0.25, 0.25, 0.25]], "starting_structure": "a measured one from the Crystallography Open Database"}, "the_guest's_place_in_r²SCAN_as_fractions_of_the_cell": [0.98, 0.02, 0.98], "nearby_atoms_in_r²SCAN_in_Å_from_the_guest_with_x_along_a_and_y_in_the_plane_of_a_and_b": [["Er", 0.0, 0.0, 0.0], ["C", 1.32, 1.14, 1.32], ["C", -1.14, -1.32, 1.32], ["C", 1.32, -1.32, -1.14], ["C", -1.28, 1.28, -1.28], ["Si", -2.17, -0.1, -2.17], ["Si", 0.1, 2.17, -2.17], ["Si", -2.17, 2.17, 0.1], ["Si", 2.3, 2.11, 0.12], ["Si", -2.11, -2.3, 0.12], ["Si", 0.12, -2.3, -2.11], ["Si", 2.3, -0.12, -2.11], ["Si", -2.11, -0.12, 2.3], ["Si", 0.12, 2.11, 2.3], ["Si", 2.29, -0.07, 2.29], ["Si", 0.07, -2.29, 2.29], ["Si", 2.29, -2.29, 0.07]]}, "notes": {"on all the methods": ["These values are for this defect alone, spread at random, with no clusters or precipitates. The higher concentrations may be far more than the crystal can dissolve.", "Scattering by the defect's spin, or by its hopping between equivalent distortions, is left out.", "The 4f electrons of Er are held in the core, as many as Er³⁺ has.", "Spin–orbit coupling is left out.", "In r²SCAN, the added resistivity at 1e20 per cm³ changes by 8% without the finest mesh of wavevectors, by relaxation times, and by 2.4% if the second neighbours' own force constants come from the strain alone.", "In the small supercell, one k-point leaves a force of up to 0.29 eV/Å in r²SCAN on the structure that was relaxed with several. So the defect feels its periodic images strongly there, and the other methods' differences from r²SCAN are less sure.", "The pure crystal's own force constants and scattering rates were calculated once beforehand, in 93 core-hours, which the runs below leave out."], "on r²SCAN": ["Left free, it lost some of the symmetry of r²SCAN's structure in the small supercell, but gained only 1 meV by that. The single k-point lacks that symmetry too and is the likely cause, so it was relaxed again with the symmetry held, and that is the structure used."]}, "run_times": ["r²SCAN relaxation in VASP, 3 runs (64 to 216 atoms): 576 to 1,581 s each on 32 vCPUs (AMD EPYC, Intel Xeon).", "r²SCAN relaxation in VASP (64 atoms): 76 s on 16 vCPUs (AMD EPYC).", "r²SCAN force constants in VASP (64 atoms): 1,128 s on 16 vCPUs (Intel Xeon).", "the change in the force constants, and the supercell's stability, 8 runs: 1 to 2 s each on 4 vCPUs (AMD EPYC, Intel Xeon).", "r²SCAN force constants in VASP, 4 runs (216 atoms): 1,627 to 4,187 s each on 32 vCPUs (AMD EPYC).", "the T-matrix, and the Boltzmann equation in phono3py, 2 runs: 461 to 479 s each on 16 vCPUs (AMD EPYC).", "the scattering's phase shifts, for any resonances, 2 runs: 65 to 75 s each on 16 vCPUs (AMD EPYC).", "HSE06 relaxation in VASP (64 atoms): 2,011 s on 16 vCPUs (Intel Xeon).", "HSE06 single point, with the orbitals' phases, in VASP (64 atoms): 938 s on 16 vCPUs (Intel Xeon).", "HSE06 force constants in VASP, 2 runs (64 atoms): 2,909 to 10,310 s each on 16 vCPUs (AMD EPYC, Intel Xeon).", "PBEsol relaxation in VASP, 5 runs (64 atoms): 35 to 391 s each on 16 vCPUs (AMD EPYC, Intel Xeon).", "PBEsol force constants in VASP, 5 runs (64 atoms): 255 to 1,386 s each on 16 vCPUs (AMD EPYC, Intel Xeon).", "PBEsol relaxation in VASP, 3 runs (64 atoms): 116 to 486 s each on 32 vCPUs (AMD EPYC, Intel Xeon)."]}